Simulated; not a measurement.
{"formula": "TiSb3(PO4)6", "space_group": "R3", "property": "Bader charges", "method": {"name": "r²SCAN+U (U = 1.4 eV on Ti), with Bader's analysis of the density", "program": "our DFT code", "known_error": "In our tests on over 100 crystals, our DFT code's and VASP's mean charges of an element differed by 0.01 e in the median, and by about 0.3 e at most, in perchlorates, where our DFT code's match a calculation with all the electrons."}, "notes": ["Sites are numbered by element in the order of the structure's list, and are given only where an element's atoms differ by 0.05 e or more.", "A Bader charge is not an oxidation state: in a salt it's usually smaller, and in an alloy it also counts how the atoms share the space.", "Our own script averages the atoms' charges, and gives any maximum of the density on a bond between two like atoms of a non-metal or metalloid to those atoms.", "The values leave out spin–orbit coupling.", "The remaining notes are on the crystal's structure and ground state.", "r²SCAN+U can choose the wrong magnetic order, or give one to a crystal that really has none."], "caution": "The crystal's structure or ground state is in some doubt; see the notes after the results.", "values": {"mean_charges_e": {"Ti": 2.53, "Sb": 3.1, "P": 3.91, "O": -1.47}, "charges_of_unlike_sites_e": {"Sb1": 3.3, "Sb2": 3.26, "Sb3": 2.74, "O1": -1.46, "O2": -1.48, "O3": -1.48, "O4": -1.47, "O5": -1.47, "O6": -1.5, "O7": -1.44, "O8": -1.46}, "mean_basin_volumes_Å3": {"Ti": 6.8, "Sb": 9.4, "P": 2.8, "O": 16.0}}, "structure": {"cell": {"a": 8.339, "c": 22.813}, "sites": [["Ti", "3a", 0, 0, 0.0012], ["Sb", "3a", 0, 0, 0.2055], ["Sb", "3a", 0, 0, 0.5085], ["Sb", "3a", 0, 0, 0.7164], ["P", "9b", 0.0073, 0.2916, 0.1084], ["P", "9b", 0.0007, 0.7107, 0.607], ["O", "9b", -0.0446, 0.1735, 0.7713], ["O", "9b", 0.0162, 0.2001, 0.052], ["O", "9b", 0.0732, 0.8563, 0.2543], ["O", "9b", 0.0838, 0.8623, 0.5584], ["O", "9b", 0.1887, 0.4448, 0.8246], ["O", "9b", 0.1529, 0.7053, 0.3299], ["O", "9b", 0.1396, 0.6471, 0.6172], ["O", "9b", 0.2067, 0.4445, 0.1255]], "relaxed_in": "r²SCAN+U (U = 1.4 eV on Ti)", "starting_structure": "a calculated one from the Materials Project"}, "ground_state": {"method": "r²SCAN+U", "program": "our DFT code", "energy_above_hull_meV_per_atom": 20, "magnetic_order": "antiferromagnetic", "kind_of_order_is_decided_in_this_method": false}, "notes_on_the_results": {"notes": ["The basins leave out 5% of the cell, where the density is under 0.001 electrons per bohr³.", "The remaining notes are on the crystal's structure and ground state.", "The crystal's relaxation moved far from the starting structure.", "Started from a learned potential's guess instead, DFT relaxes the crystal into another form, with space group R3 and 13.22 Å³ per atom, which is 4 meV per atom lower.", "Where a spin is spread over several atoms, as here, the gap in r²SCAN+U was mostly from a tenth to nearly all of HSE06's in our tests."]}, "run_times": {"this_property": ["Our DFT code, r²SCAN+U single point with Bader charges (68 atoms, 54 k-points, spin-polarised): 3.1 min on 16 vCPUs (AMD EPYC)."]}}